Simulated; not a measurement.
{"formula": "BaO", "space_group": "Fm-3m", "property": "point defect", "of": {"defect": "C on O's site"}, "method": {"name": "HSE06 supercell at one k-point, with the atoms held where r²SCAN left them after a search in PBEsol, and corrected for its size, with a higher spin's energy counted from its closed shell's by a second code", "program": "VASP 6.6.1, with our DFT code for the band gap and the permittivities, our DFT code for the energy of a higher spin against its closed shell, and pydefect 0.10.1 for the correction", "known_error": "Only two deep acceptors' levels were checked, which were 0.06 and 0.13 eV deeper than measured. None of those checks against measurement had a state whose energy was counted from its closed shell's by a second code, as one is here."}, "notes": ["The remaining notes are on the crystal's structure and ground state.", "The gap in r²SCAN is typically 20 to 30% too narrow, by our tests."], "caution": "Some of these results are doubtful; see the notes after them.", "values": {"host_band_gap_eV": 3.32, "stable_charges": [4, 2, 0, -1], "further_charges_may_be_stable": true, "transition_levels": [{"charges": "+4/+2", "above_valence_band_eV": 2.16, "below_conduction_band_eV": 1.16}, {"charges": "+2/0", "above_valence_band_eV": 2.17, "below_conduction_band_eV": 1.16}, {"charges": "0/-1", "above_valence_band_eV": 2.77, "below_conduction_band_eV": 0.55}]}, "structure": {"cell": {"a": 5.544}, "sites": [["Ba", "4a", 0, 0, 0], ["O", "4b", 0.5, 0.5, 0.5]], "relaxed_in": "r²SCAN", "starting_structure": "a measured one from the Crystallography Open Database"}, "ground_state": {"method": "r²SCAN", "program": "our DFT code", "energy_above_hull_meV_per_atom": 0, "magnetic_order": "none"}, "notes_on_the_results": {"notes": ["Charges from +4 to −2 were calculated, in a supercell of 54 atoms whose images lie 11.8 Å apart. There, at one mean-value k-point, away from Γ, VASP relaxed 25 defect structures with PBEsol, and then, with r²SCAN, the best at each charge that the defect held. A relaxation stops, often at its first step in the second functional, once it is predicted to gain under 4 meV more in the first or 8 meV in the second, and that gain is counted. One that runs out of steps may have up to 50 meV left. The size correction (after Kumagai and Oba) uses a static permittivity of 59.", "VASP then ran HSE06 on seven of the defect's structures and on the perfect cell, with the atoms held. Those are the states that were stable in r²SCAN or might become so, and the hybrid hasn't tested any other charge. The valence-band top is the perfect cell's highest level, moved by r²SCAN's step from its k-point to the true top, and the gap of 3.3 eV is HSE06's by our DFT code.", "As the Fermi level rises through the gap, the defect's charge goes from +4 to +2, then 0, then −1. (+4/+2) lies 2.16 eV above the valence-band top and 1.16 eV below the conduction-band bottom. It takes more than one electron at once (negative U), and there the charge +3 lies 0.49 eV higher. (+2/0) lies 2.17 eV above the valence-band top and 1.16 eV below the conduction-band bottom. It takes more than one electron at once (negative U), and there the charge +1 lies 0.70 eV higher. (0/−1) lies 2.77 eV above the valence-band top and 0.55 eV below the conduction-band bottom.", "At a charge of −1, with one unpaired electron and 67% of the atoms' spin on one C, it has 6 Ba at 2.69 to 2.87 Å, where O had 6 Ba at 2.77 Å. At a charge of 0, with two unpaired electrons and 73% of the atoms' spin on one C, it has 6 Ba at 2.81 to 2.95 Å, where O had 6 Ba at 2.77 Å. At a charge of +2, with two unpaired electrons and 49% of the atoms' spin on one C, it has 1 O at 1.32 Å and 3 Ba at 2.85 to 2.97 Å, where O had 6 Ba at 2.77 Å (of which 3 Ba are now 2.98 Å away), and one O atom has moved 2.4 Å towards the defect's site. At a charge of +4, it has 3 O at 1.44 Å and 3 Ba at 2.77 Å, where O had 6 Ba at 2.77 Å (of which 3 Ba are now 5.03 to 5.06 Å away), and lies 2.7 Å off the site, and 3 O atoms have moved 0.9 Å off their sites.", "Where a closed shell's last filled and first empty orbitals lay close in energy and were at least partly localised, our DFT code relaxed it in r²SCAN both without spin and as a triplet. For the charge of +2, where they lay 0.50 eV apart, the triplet was then relaxed in VASP too, and there it lies 0.53 eV lower than the closed shell, and so takes its place. Our DFT code then ran HSE06 on both spins, each held at its own structure in r²SCAN. The higher spin's energy is VASP's for the closed shell plus our DFT code's difference, and its atoms' spins are our DFT code's, by Hirshfeld's partition. In HSE06 the triplet at +2 is 0.45 eV lower than the closed shell, and takes its place. No state with opposed spins and no net moment was sought.", "At a charge of +3, HSE06 leaves a force of 0.9 eV/Å, net of any in the perfect cell, on an atom of a localised state that misses being stable by 0.49 eV, so that state might gain up to some tenths of an eV by relaxing.", "No charge more positive than +4 was calculated, though it may reach one, so a level may be missing. Each charge's spin was chosen in PBEsol, unless a triplet was run as above, and at a k-point that splits degenerate levels, so a higher one may be the true one. At a charge of +4 it has moved so far that it is really an interstitial beside a vacancy. Only the nearest neighbours are listed, so longer bonds may be left out.", "HSE06 often makes so wide a gap too narrow, by a few tenths of an eV or, in the widest, by over 2 eV, so levels may lie further from one edge or both than is given, and one just inside the true gap may be missed."]}, "run_times": {"this_property": ["Our DFT code, r²SCAN single point (2 atoms, 6×6×6 k-mesh): 3 s on 4 vCPUs (Intel Xeon).", "Our DFT code, HSE06 single point (2 atoms, 6×6×6 k-mesh): 3 s on 16 vCPUs (AMD EPYC).", "Our DFT code, r²SCAN single point with band energies (2 atoms, 432 k-points, bands at 4 k-points): 3 s on 4 vCPUs (Intel Xeon).", "Our DFT code, r²SCAN DFPT Γ-point phonons, permittivity and Born charges with their ground state (2 atoms, 7×7×7 k-mesh, further k-points of its own for the field's response): 7 s on 4 vCPUs (Intel Xeon).", "pydefect, finite-size charge corrections, 36 runs: 1 to 4 s each on 4 vCPUs, summing to 92 s.", "Our DFT code, r²SCAN relaxation of a supercell's atoms, to compare its spins, 2 runs (54 atoms, 1 k-point): 72 s (3 steps) and 3.9 min (spin-polarised, 7 steps) on 4 vCPUs (Intel Xeon).", "Our DFT code, HSE06 single point of a supercell, to compare its spins, 2 runs (54 atoms, 1 k-point): 2.6 min and 2.8 min (spin-polarised) on 4 vCPUs (Intel Xeon).", "Its runs, timed or not, include those on the perfect crystal, and the semilocal search for the defect's structures."]}}